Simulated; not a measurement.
{"material": "amorphous Ni₅₇Zr₃₅Si₈", "nominal_atomic_percent": {"Ni": 57.0, "Si": 8.0, "Zr": 35.0}, "how_its_cells_were_made": "The learned potential PET-MAD-S 1.6 cooled 6 melts of about 100 atoms (starting temperature 2200 to 2400 K) at 24 to 26 K/ps, with its pressure corrected to DFT's, to 45% of their starting temperature, and then to 300 K in a few ps. VASP, in r²SCAN at one k-point, without spin, then relaxed each glass's atoms and volume at 0 K. So fast a quench leaves more disorder than a real glass has, and the composition may really crystallise or unmix.", "cells": 6, "density": {"method": "The volume that VASP's r²SCAN gave after the learned potential's quench.", "known_error": "Against 31 measured amorphous metals it was 3% high on average, and its root-mean-square error in a change was 9%.", "g_per_cm3": 7.64}, "resistivity": {"method": "Calculated by the Kubo–Greenwood formula, in r²SCAN without spin, by our plane-wave PAW DFT code, at 500 eV on a shifted 3×3×3 mesh. The formula's delta function is broadened to a half-width of 0.1 eV at 1/e of its height. The cells' conductivities are averaged over the axes and then over the cells. The structure is VASP's relaxed one, with no thermal motion, so the temperature enters only by the Fermi function. Spin–orbit coupling, localisation beyond the cell, and a real sample's impurities, voids and surfaces are left out.", "known_error": "It narrowly missed our bar on 93 measured amorphous metals with under 40% of Mn, Fe and Co. It was about 10% low on average, and the root-mean-square error of the logarithm was 26% (32% among films), against 53% for one constant. By a split made afterwards, the 71 that are based on transition metals give 21% against 28%, with 83% of clearly different pairs in the right order, where our bar is 85%. All ten that measure over 300 µΩ cm came out at 0.4 to 0.7 of that. Only one of the 93 held nitrogen, and none was a boride or phosphide of an early transition metal.", "numerical_tests": "In tests on other cells, a 4×4×4 mesh moved seven resistivities by −2 to +7%. In PBEsol, 200 atoms moved three glasses' by about 1%, and raised a better conductor's by 19%. Our own sum on VASP's matrix elements agreed within 3% in three cells, in r²SCAN and PBEsol.", "cautions": ["Some of these results are doubtful; see the notes after them."], "at_300_k_microohm_cm": 186.0, "its_standard_error_over_the_cells": 5.0, "by_cell_microohm_cm": {"1": 184.0, "2": 187.0, "3": 178.0, "4": 208.0, "5": 173.0, "6": 186.0}, "at_other_broadenings_microohm_cm": {"0.05 eV": 190.0, "0.2 eV": 178.0, "0.4 eV": 172.0}, "notes_on_the_results": {"cautions": ["In cells 3 and 6, the program found no broadening at which the conductivity is level at 300 K.", "Among the checked alloys that were calculated at 100 to 200 µΩ cm, one constant did as well as this method (22%), so a small difference from another such alloy may not be real."]}}, "thermal_conductivity": {"method": "The electrons' part is from the same Kubo–Greenwood sums, in r²SCAN without spin, by our plane-wave PAW DFT code. The vibrations' part is by the harmonic theory of Allen and Feldman, in r²SCAN without spin, by our plane-wave PAW DFT code. That relaxed the atoms of cells 1 and 2 again, and found the force constants by perturbation theory, at 500 eV and Γ with the levels smeared by 0.2 eV. They were interpolated to 4×4×4 wavevectors, and the theory's delta function was given a standard deviation of 0.55 meV. The structure is frozen at every temperature. Anharmonicity and the long free paths of sound waves are left out.", "known_error": "It failed our check on 17 totals from laboratories, with a root-mean-square error of the logarithm of 44%, against 42% for a guess from one resistivity for all. Without one paper's three Fe–Sn films, whose values are indirect, those are 27 and 39%. By a split made afterwards, the seven non-magnetic ones, all bulk glasses of Zr or Pd, give 9 and 15%, but are too few to judge by. The electrons' part has the resistivity's error. In five non-magnetic glasses the vibrations' part was 0.4 to 0.8 of what the measured total leaves after the Wiedemann–Franz law. Only room temperature was compared.", "cautions": ["Some of these results are doubtful; see the notes after them."], "total_at_300_k_w_per_m_k": 4.63, "electrons_part_at_300_k_w_per_m_k": 3.97, "their_lorenz_number_v2_per_k2": 2.45e-08, "vibrations_part_at_300_k_w_per_m_k": 0.66, "total_by_temperature_w_per_m_k": {"100 K": 1.83, "150 K": 2.57, "200 K": 3.26, "250 K": 3.94, "300 K": 4.63, "400 K": 6.0, "500 K": 7.4, "600 K": 8.82}, "notes_on_the_results": {"cautions": ["In cell 1, some interpolated modes away from Γ are imaginary, and are left out."]}}, "thermopower": {"method": "The same Kubo–Greenwood sums, in r²SCAN without spin, by our plane-wave PAW DFT code.", "known_error": "It isn't converged in the mesh or the broadening, and halving or doubling that flipped its sign in about a third of 270 alloys. In three papers' nine glasses, eight of them based on Ca or Ga, its sign was right, and its root-mean-square error was 4 µV/K, against 6 for guessing zero. It didn't follow their changes with composition.", "at_300_k_microvolt_per_k": 2.2, "its_standard_error_over_the_cells": 2.0, "at_other_broadenings_microvolt_per_k": {"0.05 eV": 3.0, "0.2 eV": 1.5}}, "density_of_states": {"method": "Our sums over the same levels, in r²SCAN without spin, by our plane-wave PAW DFT code, each broadened by exp(−x²/s²) with s = 0.15 eV, and counting both spins.", "known_error": "It wasn't checked against measurements. A measured Sommerfeld coefficient is larger than the bare one, by the electrons' coupling to vibrations and spins.", "at_the_fermi_level_per_ev_and_atom": 0.69, "bare_sommerfeld_coefficient_mj_per_k2_and_mole_of_atoms": 1.6, "by_depth_below_the_fermi_level_per_ev_and_atom": {"0.5 eV": 0.86, "1 eV": 1.37, "1.5 eV": 2.06, "2 eV": 2.1, "2.5 eV": 2.19, "3 eV": 1.93, "3.5 eV": 1.42, "4 eV": 0.77, "4.5 eV": 0.48, "5 eV": 0.33, "5.5 eV": 0.25, "6 eV": 0.2, "6.5 eV": 0.14, "7 eV": 0.07, "7.5 eV": 0.0, "8 eV": 0.0}}, "thermodynamics": {"method": "Our harmonic sums over the modes of cells 1 and 2, in r²SCAN without spin, by our plane-wave PAW DFT code, at constant volume and with no part for electrons or spins.", "known_error": "They weren't checked against measurements. They leave out anharmonicity, expansion, the glass transition and the configurational entropy.", "heat_capacity_j_per_g_k": {"100 K": 0.227, "150 K": 0.289, "200 K": 0.319, "250 K": 0.335, "300 K": 0.345, "400 K": 0.355, "500 K": 0.36, "600 K": 0.362}, "vibrational_entropy_at_300_k_j_per_k_and_mole_of_atoms": 33.1, "zero_point_energy_mev_per_atom": 32.3}, "run_times": ["r²SCAN ground state and Kubo–Greenwood sums in our DFT code, 6 runs (100 atoms): 229 to 280 s each on 16 vCPUs (AMD EPYC).", "r²SCAN relaxation, perturbation theory and Allen–Feldman sums in our DFT code, 2 runs (100 atoms): 828 to 873 s each on 16 vCPUs (AMD EPYC)."]}